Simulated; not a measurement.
{"formula": "LaCrIrO6", "space_group": "P-31c", "property": "refractive index and optical absorption", "method": {"name": "r²SCAN+U by independent particles, moved to HSE06's gap, without excitons, local fields, phonons or spin–orbit coupling", "program": "dft", "known_error": "We have no test on magnets, and in our tests on 54 other crystals with direct gaps over 1.2 eV, it missed the refractive index measured below the gap by 3% on average."}, "notes": ["Spin–orbit coupling, which is left out, may change the gap and this spectrum.", "The onsets share the error of HSE06's gap. In our tests on 44 magnetic insulators of 3d metals, HSE06 missed the measured gap, mostly an edge of absorption, by 0.7 eV on average, and was usually too wide.", "Coordinates of k are in the reciprocal axes of the conventional cell.", "The remaining notes are on the crystal's structure and ground state.", "The magnetic orders were compared without spin–orbit coupling, which is strong on Ir, and can change which is lowest.", "r²SCAN+U can choose the wrong magnetic order, or give one to a crystal that really has none."], "caution": "Some of these results are doubtful; see the notes after them.", "values": {"refractive_index_at_long_wavelengths": 2.75, "electronic_permittivity": 7.55, "refractive_index_at_589_nm": 1.56, "refractive_index_at_589_nm_by_polarisation": {"across c": 1.37, "along c": 2.33}, "birefringence_at_long_wavelengths": 0.402, "birefringence_at_589_nm": 0.961, "abbe_number": null, "onset_of_direct_absorption_at_1_per_μm_eV": 1.61, "onset_above_band_gap_eV": 0.34, "onset_of_direct_absorption_at_10_per_μm_eV": 1.72, "direct_absorption_at_589_nm_per_μm": 45, "efficiency_of_an_ideal_solar_cell_0.5_μm_thick_by_direct_absorption_percent": 22.1}, "structure": {"cell": {"a": 5.145, "c": 10.314}, "sites": [["La", "2b", 0, 0, 0], ["Cr", "2c", "1/3", "2/3", 0.25], ["Ir", "2d", "2/3", "1/3", 0.25], ["O", "12i", 0.0024, 0.3732, 0.6466]], "relaxed_in": "r²SCAN+U (U = 1 eV on Cr)", "starting_structure": "a calculated one from the Open Quantum Materials Database"}, "ground_state": {"method": "r²SCAN+U", "program": "dft", "energy_above_hull_meV_per_atom": 44, "magnetic_order": "antiferromagnetic"}, "notes_on_the_results": {"notes": ["Every transition is moved up by 0.85 eV, which makes the least direct gap 1.51 eV, as in HSE06. The band gap in HSE06 is 1.28 eV, and without phonons nothing is absorbed between the two.", "The transition across r²SCAN+U's least direct gap, at a point near k = (0, 0, 0.23), is forbidden or nearly so: its Kane energy 2|p|²/m is under 0.01 eV. No transition at that point up to 3.0 eV higher has a mean Kane energy of 1 eV.", "The polarisations' onsets lie close together: their spread, from where one reaches 1 per μm to where all do, is 0.06 eV.", "Up to 9 eV, the mean ε₂, smoothed, has peaks of 17 at 1.9 eV, 4.4 at 3.7 eV and 6.5 at 7.0 eV.", "Light of 589 nm lies above the direct gap, so the index there is the real part of a complex one, which we haven't tested and which can change fast with the wavelength. The mean index doesn't rise from 656 nm to 486, where it is 3.75 and 1.47, so it has no Abbe number.", "Sunlight (AM1.5G) offers 36.5 mA/cm² above the band gap of 1.28 eV, of which a film 500 nm thick on a mirror, with no reflection at its front, absorbs 24.8. With only the radiative loss of a perfect absorber with that gap, a film's efficiency would be 22.1%. That is as uncertain as the absorption near the edge.", "The shift exceeds the gap that it corrects, so the strength of the absorption near the edge is uncertain. Where that absorption is strong, the index is uncertain too, even at long wavelengths. In a magnet one shift for all transitions is crude, and those within an ion's own shell, which colour many such crystals, are missing. If p, d or f levels of Ir form a band edge, spin–orbit coupling mixes them, which can brighten a weak or forbidden transition, though not one that parity forbids. r²SCAN+U misplaces the f levels of La, so the transitions from or to them are unreliable.", "HSE06 can hold up moments and open a false gap in a compound of a 4d or 5d metal that is really a metal, as many ruthenates and molybdates are.", "The remaining notes are on the crystal's structure and ground state.", "The crystal has moments on Ir, which has no U, and in our tests on such compounds the gap in r²SCAN+U was typically a third of HSE06's."]}, "run_times": {"this_property": ["HSE06 single point with band energies (18 atoms, 32 k-points, bands at 4 k-points, spin-polarised): 3.8 min on 16 vCPUs (Intel Xeon).", "r²SCAN+U single point with independent-particle optics, 2 runs (18 atoms, 196 k-points, spin-polarised): 27 s (1 k-point for the optics, 68 empty bands) and 13 min (97 empty bands) on 16 vCPUs.", "Together these used 4.6 vCPU-hours."]}}